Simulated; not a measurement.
{"formula": "Li2CoP4O12", "space_group": "C2/c", "property": "Bader charges", "method": {"name": "r²SCAN+U (U = 2.3 eV on Co), with Bader's analysis of the density", "program": "our DFT code", "known_error": "In our tests on over 100 crystals, our DFT code's and VASP's mean charges of an element differed by 0.01 e in the median, and by about 0.3 e at most, in perchlorates, where our DFT code's match a calculation with all the electrons."}, "notes": ["Sites are numbered by element in the order of the structure's list, and are given only where an element's atoms differ by 0.05 e or more.", "A Bader charge is not an oxidation state: in a salt it's usually smaller, and in an alloy it also counts how the atoms share the space.", "Our own script averages the atoms' charges, and gives any maximum of the density on a bond between two like atoms of a non-metal or metalloid to those atoms.", "The remaining notes are on the crystal's structure and ground state.", "In our tests on oxides, the gap in r²SCAN with a U missed measured ones by 0.5 eV on average, and was about as often too wide as too narrow.", "r²SCAN+U can choose the wrong magnetic order, or give one to a crystal that really has none."], "caution": "The crystal's structure or ground state is in some doubt; see the notes after the results.", "values": {"mean_charges_e": {"Li": 0.93, "Co": 1.5, "P": 3.89, "O": -1.58}, "charges_of_unlike_sites_e": {"O1": -1.61, "O2": -1.61, "O3": -1.59, "O4": -1.54, "O5": -1.54, "O6": -1.56, "O7": -1.61}, "mean_basin_volumes_Å3": {"Li": 3.8, "Co": 9.2, "P": 2.8, "O": 16.9}}, "structure": {"cell": {"a": 9.166, "b": 14.277, "c": 7.545, "beta": 102.55}, "sites": [["Li", "8f", 0.1623, 0.1534, 0.2453], ["Co", "4e", 0, 0.6283, 0.25], ["P", "8f", 0.1002, 0.1744, 0.6221], ["P", "8f", 0.1373, 0.4275, 0.1737], ["O", "4e", 0, 0.3895, 0.25], ["O", "4e", 0, 0.8687, 0.25], ["O", "8f", 0.0257, 0.1623, 0.4282], ["O", "8f", 0.1392, 0.4679, 0.6671], ["O", "8f", 0.1485, 0.3727, 0.0095], ["O", "8f", 0.1519, 0.2706, 0.6884], ["O", "8f", 0.2329, 0.1018, 0.6574]], "relaxed_in": "r²SCAN+U (U = 2.3 eV on Co)", "starting_structure": "a calculated one from the Materials Project"}, "ground_state": {"method": "r²SCAN+U", "program": "our DFT code", "energy_above_hull_meV_per_atom": 27, "magnetic_order": "ferromagnetic", "kind_of_order_is_decided_in_this_method": false}, "notes_on_the_results": {"notes": ["The basins leave out 4% of the cell, where the density is under 0.001 electrons per bohr³.", "The remaining notes are on the crystal's structure and ground state.", "Another structure of this formula, one from the Materials Project in space group P2_1/c, lies 11 meV per atom below the crystal.", "The magnetic order is undecided, since the lowest states are too close to rank with confidence."]}, "run_times": {"this_property": ["Our DFT code, r²SCAN+U single point with Bader charges (38 atoms, 96 k-points, spin-polarised): 2.1 min on 16 vCPUs (Intel Xeon)."]}}